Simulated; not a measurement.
{"formula": "Cs2Tl3Sb", "space_group": "C2/c", "property": "plasma frequency and Fermi velocity", "method": {"name": "r²SCAN", "program": "The DFT code and BoltzTraP2 26.3.1", "known_error": "In our tests on 28 metals, its plasma frequencies missed the measured ones by 13% in the median and were mostly too high, most of all in the magnets Fe and FeSn, at 1.7 and 2.6 times the measured."}, "notes": ["BoltzTraP2 interpolated the bands from 6343 irreducible k-points. The sums over the Fermi surface are at 300 K, without spin–orbit coupling. The plasma frequency is Drude's, unscreened. All electrons are taken to have one mean free path λ, which isn't calculated. Correlations that make electrons heavier are left out."], "caution": "Some of these results are doubtful; see the notes after them.", "values": {"plasma_frequency_eV": 2.13, "rms_fermi_velocity_1e5_m_per_s": 4.45, "resistivity_times_mean_free_path_1e-16_ohm_m2": 55.6, "lowest_plasma_frequency_eV": 0.46, "highest_plasma_frequency_eV": 3.56, "resistivity_times_mean_free_path_along_best_axis_1e-16_ohm_m2": 21.0, "resistivity_times_mean_free_path_along_worst_axis_1e-16_ohm_m2": 537}, "structure": {"cell": {"a": 15.021, "b": 8.112, "c": 9.068, "beta": 107.53}, "sites": [["Cs", "8f", 0.1565, 0.0049, 0.0786], ["Tl", "4e", 0, 0.3071, 0.25], ["Tl", "8f", 0.1198, 0.4965, 0.5594], ["Sb", "4e", 0, 0.6864, 0.25]], "relaxed_in": "r²SCAN", "starting_structure": "a calculated one from the Alexandria database"}, "ground_state": {"method": "r²SCAN", "program": "dft", "energy_above_hull_meV_per_atom": 24, "magnetic_order": "none"}, "notes_on_the_results": {"notes": ["The plasma frequency is 3.56 eV along c, 0.86 along b and 0.46 normal to the bc plane, with a root mean square of 2.13. On their own k-mesh, these sums have 0.39 states per eV and atom at the Fermi level.", "The resistivity times λ is 21.0 × 10⁻¹⁶ Ω m² along c, 219 along b and 537 normal to the bc plane, with a harmonic mean of 55.6.", "Its free electrons move almost only along one direction. Such a metal often opens a gap by a Peierls distortion, which needs a larger cell or less symmetry than the relaxation allows."]}, "run_times": {"this_property": ["r²SCAN single point with band energies, 13 runs (12 atoms, 96 k-points): from 16 s (bands at 40 k-points) to 4.0 min (bands at 2,115 k-points) on 16 vCPUs (Intel Xeon), summing to 22 min.", "BoltzTraP2, band interpolation and Boltzmann transport, 5 runs (12 atoms, 5 bands): from 2 s (40 irreducible k-points) to 26 s (2,240 irreducible k-points) on 4 vCPUs (AMD EPYC), summing to 37 s.", "BoltzTraP2, band interpolation and Boltzmann transport (12 atoms, 5 bands, 6,343 irreducible k-points): 1.7 min on 32 vCPUs (AMD EPYC).", "Together these used 6.9 vCPU-hours."]}}